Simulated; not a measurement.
{"formula": "Sc2MnZn", "space_group": "P4/mmm", "property": "relaxed structure and formation energy", "method": {"name": "r²SCAN", "program": "dft", "known_error": "On magnetic metals in our tests, it missed measured formation enthalpies by 0.08 eV per atom and volumes by 2% on average. Its competing phases and elements may have used any of our builds. Put on one zero, their energies agreed within 0.13 meV per atom in nine of ten, but about one magnetic run in fifty ended in another state."}, "notes": ["A learned potential took the relaxation's first steps, and DFT finished it. No distortion of lower symmetry was looked for, except any that an order of spins or orbitals brings, so the crystal may be unstable against one.", "The hull is built from a list of measured and predicted phases of these elements, in the same method. Most of those were relaxed by a learned potential and then loosely by DFT, which in a few left the potential's cell as it was.", "In our tests the cohesive energies of 22 transition metals missed by 0.4 eV per atom on average, and a compound carries its elements' errors in proportion.", "The states at the Fermi level are averaged over about 0.1 eV.", "The formation energy is relative to hcp Sc (ferromagnetic in r²SCAN, unlike the real metal; the moments lower that metal by about 40 meV per Sc atom), antiferromagnetic δ-Mn (lower in r²SCAN than its usual form) and hcp Zn.", "Our list of phases has no other structure of this formula, so none was compared.", "r²SCAN can give a metal moments that are too large, or that the real one lacks, and can choose the wrong order."], "values": {"formation_energy_eV_per_atom": -0.223, "energy_above_hull_meV_per_atom": 41, "cohesive_energy_eV_per_atom": 3.41, "band_gap_eV": 0.0, "states_at_fermi_level_per_eV_per_atom": 0.91, "unenhanced_sommerfeld_coefficient_mJ_per_K2_per_mol_of_atoms": 2.14, "density_g_per_cm3": 4.6, "volume_Å3_per_atom": 18.97, "magnetic_order": "ferromagnetic", "kind_of_order_is_decided_in_this_method": true, "net_moment_μB_per_formula_unit": 2.88, "dimensions_of_bonding": 3, "is_polar": false, "nearest_neighbours_Å": {"Sc–Mn": 2.91, "Sc–Zn": 2.91}, "neighbours": {"Sc": "4 Zn at 2.91 Å, 4 Mn at 2.91 Å and 6 Sc (4 at 3.35 and 2 at 3.38 Å)", "Mn": "8 Sc at 2.91 Å, 4 Mn at 3.35 Å and 2 Zn at 3.38 Å", "Zn": "8 Sc at 2.91 Å, 4 Zn at 3.35 Å and 2 Mn at 3.38 Å"}, "lowest_mixture_of_other_formulas": [{"formula": "ScMn2", "space_group": "Fd-3m", "share_of_atoms": 0.375, "formation_energy_eV_per_atom": -0.138, "structure_is_by_analogy": true}, {"formula": "Sc2Zn", "space_group": "Pnma", "share_of_atoms": 0.375, "formation_energy_eV_per_atom": -0.295, "structure_is_from": "OQMD"}, {"formula": "ScZn", "space_group": "Pm-3m", "share_of_atoms": 0.25, "formation_energy_eV_per_atom": -0.407, "structure_is_from": "the Materials Project"}], "energy_above_that_mixture_meV_per_atom": 41}, "structure": {"cell": {"a": 3.352, "c": 6.755}, "sites": [["Sc", "2g", 0, 0, 0.2502], ["Mn", "1c", 0.5, 0.5, 0], ["Zn", "1d", 0.5, 0.5, 0.5]], "relaxed_in": "r²SCAN", "before_relaxation": {"source": "a calculated one from the Alexandria database", "space_group": "P4/mmm", "cell": {"a": 3.232, "c": 6.993}, "sites": [["Sc", "2g", 0, 0, 0.2367], ["Mn", "1c", 0.5, 0.5, 0], ["Zn", "1d", 0.5, 0.5, 0.5]]}}, "run_times": {"relaxation_and_ground_state": ["The learned potential PET-OMat, first guess at the structure, which DFT may not use (4 atoms): 6 s on 4 vCPUs (AMD EPYC).", "r²SCAN single point (4 atoms, 128 k-points, spin-polarised): 13 s on 4 vCPUs (Intel Xeon).", "r²SCAN relaxation, 2 runs (4 atoms, spin-polarised): 25 s (486 k-points, 5 steps) and 33 s (576 k-points, 7 steps) on 4 vCPUs (Intel Xeon).", "r²SCAN relaxation, 7 runs (spin-polarised): from 11 s (4 atoms, 2,744 k-points, 5 steps) to 81 s (8 atoms, 1,600 k-points, 5 steps) on 16 vCPUs, summing to 3.0 min.", "r²SCAN single point, 11 runs (spin-polarised): from 8 s (4 atoms, 432 k-points, light settings) to 40 s (8 atoms, 576 k-points) on 4 vCPUs (Intel Xeon), summing to 3.8 min.", "r²SCAN single point, 2 runs (spin-polarised): 26 s (8 atoms, 1,600 k-points) and 34 s (16 atoms, 800 k-points) on 16 vCPUs (Intel Xeon).", "r²SCAN single point with band energies (4 atoms, 3,200 k-points, bands at 270 k-points, spin-polarised): 24 s on 16 vCPUs (Intel Xeon).", "Together these used 91 vCPU-minutes."]}}